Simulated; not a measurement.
{"formula": "Nb2VCo9", "space_group": "P4/mmm", "property": "magnetic moments under pressure", "method": {"name": "r²SCAN, from cells of slightly less and more volume with the shape and atoms relaxed, at 0 K", "program": "dft", "known_error": "In our tests of r²SCAN on three strongly magnetic metals, the net moment's fall with pressure was within 12% of the measured one in two of them, but three times too small in YFe₂, and in 29 crystals whose d ln m/d ln V was 1 or more, another meta-GGA found no magnetic order in half, and typically differed by a factor of two in the rest."}, "notes": ["The remaining notes are on the crystal's structure and ground state.", "r²SCAN puts the magnetic metals Cr, Fe and Co too low in energy beside many of their compounds, so one that has been made can seem unstable, most of all where that element is among its competing phases.", "r²SCAN can give a metal moments that are too large, or that the real one lacks, and can choose the wrong order."], "values": {"log_moment_slope_with_log_volume": 1.73, "hydrostatic_bulk_modulus_GPa": 229}, "structure": {"cell": {"a": 3.6, "c": 10.694}, "sites": [["Nb", "2g", 0, 0, 0.3319], ["V", "1a", 0, 0, 0], ["Co", "1c", 0.5, 0.5, 0], ["Co", "2e", 0, 0.5, 0.5], ["Co", "2h", 0.5, 0.5, 0.3287], ["Co", "4i", 0, 0.5, 0.1567]], "relaxed_in": "r²SCAN", "starting_structure": "a calculated one from the Alexandria database"}, "ground_state": {"method": "r²SCAN", "program": "dft", "energy_above_hull_meV_per_atom": 52, "magnetic_order": "ferrimagnetic"}, "notes_on_the_results": {"notes": ["With 2% less and more volume (steps of 0.02 in ln V), and the shape and atoms relaxed, in the same magnetic order, the pressure changes by +4.82 and −4.35 GPa, which is a bulk modulus of 229 GPa. Each 1% of volume changes a by 0.33% and c by 0.33%.", "The integral of the spin density's size, which is 0.99 μB per atom, changes by −3.38% when squeezed and by +3.56% when stretched, so d ln m/d ln V is 1.73. The net moment changes by −0.025 and +0.020 μB per formula unit."]}, "run_times": {"this_property": ["r²SCAN relaxation in a fixed cell, 7 runs (12 atoms, 600 k-points, spin-polarised): from 15 s (3 steps) to 55 s (4 steps) on 16 vCPUs, summing to 3.5 min."]}}